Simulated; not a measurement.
{"formula": "YCu8Ga4", "space_group": "I4/mmm", "property": "orbital make-up of the electronic states", "method": {"name": "r²SCAN, with Löwdin's projections of the states", "program": "our DFT code", "known_error": "In our tests on 61 crystals, our DFT code and VASP agreed within 0.05 eV on a centre and 1 point on a share nine times in ten, but another choice of orbitals often changes a share by 10 to 60% of itself, and typically moves a centre by 0.1 eV, or by 0.3 for an early metal's d and 0.7 for a metal's p."}, "notes": ["Our DFT code projects the states on free atoms' orbitals, made orthogonal by Löwdin's method, and our own script averages over energy, so counts and shares are approximate.", "A shell's centre is the mean energy of the middle 80% of its filled states, over all its element's atoms, and its marks are the means around their 10% and 90% points. Its count includes its share of the bonds, so a formally empty shell has one too.", "Energies are from the Fermi level, and states are counted down to −12 eV, or −17 for Y 4d, Ga 4s and Ga 4p. A shell may have gaps between its marks, so its centre is a mean and needn't be a level. Weight in a distant band can pull a mark far out, and the centre too.", "Densities of states are of both spins, and are converged to about 5%, except beside narrow peaks and in dips. Those at the Fermi level are averaged over about 0.1 eV, so beside a steep edge they take in its tail.", "The rest of the states lies in shells that aren't named, such as most elements' outer s, or in no orbital, as between the atoms. Most metals' empty p shells aren't projected on, so their neighbours' counts and shares take in part of that weight.", "The d shell of Y is wide enough to take in part of the neighbours' states, so its weight in the filled states and at the Fermi level can be too high."], "structure": {"cell": {"a": 8.488, "c": 4.986}, "sites": [["Y", "2a", 0, 0, 0], ["Cu", "8i", 0.3551, 0, 0], ["Cu", "8j", 0.2808, 0.5, 0], ["Ga", "8f", 0.25, 0.25, 0.25]], "relaxed_in": "r²SCAN", "starting_structure": "a calculated one from the Alexandria database"}, "values": {"filled_shells": {"Y 4d": {"electrons_per_atom": 2.3, "centre_eV": -2.56, "lower_mark_eV": -6.9, "upper_mark_eV": -0.3}, "Cu 3d": {"electrons_per_atom": 9.7, "centre_eV": -3.3, "lower_mark_eV": -4.4, "upper_mark_eV": -2.3}, "Ga 4s": {"electrons_per_atom": 1.1, "centre_eV": -7.63, "lower_mark_eV": -10.5, "upper_mark_eV": -2.1}, "Ga 4p": {"electrons_per_atom": 2.8, "centre_eV": -3.99, "lower_mark_eV": -8.1, "upper_mark_eV": -0.7}}, "states_at_the_fermi_level_per_eV_per_atom": 0.3, "mean_states_per_eV_per_atom_in_ranges_from_the_fermi_level": {"−1.5 to 0 eV": 0.39, "−0.3 to 0 eV": 0.32, "0 to 0.3 eV": 0.3, "0 to 1.5 eV": 0.25}, "shares_at_the_fermi_level_percent": {"Ga 4p": 28, "Y 4d": 22, "Cu 3d": 19, "Ga 4s": 5, "the rest": 25}, "states_at_the_fermi_level_per_eV_per_atom_of_its_element": {"Y 4d": 0.88, "Cu 3d": 0.096, "Ga 4s": 0.054, "Ga 4p": 0.28}}, "ground_state": {"method": "r²SCAN", "program": "our DFT code", "energy_above_hull_meV_per_atom": 61, "magnetic_order": "none"}, "notes_on_the_results": {"notes": ["Within 1.5 eV of the Fermi level the density of states, per eV and atom and averaged over about 0.1 eV, is highest (0.47) at the lower end of that range. Within 1.5 eV of the Fermi level it is lowest (0.19) at +0.85 eV."]}, "run_times": {"this_property": ["Our DFT code, r²SCAN single point with density of states (13 atoms, 8×8×8 k-mesh, 15×15×15 k-mesh for the density of states): 52 s on 16 vCPUs (Intel Xeon)."]}}